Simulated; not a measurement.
{"material": "amorphous SiO₂/largely crystalline HfO₂ with an oxide layer of 50% Mg and 50% Th", "family": "dipole layers between amorphous silica and largely crystalline hafnia", "design": {"dopant": "Th", "codopant": "Mg", "share": 50}, "added_cations_1e14_per_cm2": {"Mg": 3.63, "Th": 3.63}, "method": "Learned potentials made this structure. NEP89 quenched the two films, and PET-MAD relaxed them, and then, with every mass set to 25 u, melted the middle of the stack at 5000 K, held it at 3200 K for 4.5 ps, cooled it to 1400 K in 9 ps and then to 100 K, and relaxed it. r²SCAN at 500 eV (PAW, Γ point, dipole correction) then relaxed it for up to 12 steps, towards 0.12 eV/Å. Atoms tagged 0 stayed where the potentials put them, and those tagged 2 moved as one body. The undoped stacks' and crystalline oxides' values were calculated beforehand in the DFT code, with the same PAW files. A threshold shift is the vacuum step of a blank, which is the same stack with a layer of HfO₂, less this stack's.", "check_against_measurements": "This method missed its check: for six elements, differences between mean shifts were 0.32 V off, where 0.25 was allowed and predicting no change gives 0.44. That supports a large change's direction, and not its size. The other quantities are unchecked. No measured shift was compared for Th.", "limits": "There is no silicon channel, gate metal or fixed charge, and the layer was put at the interface by hand. The potentials have no explicit long-range electrostatics. PET-MAD's energies favour large dipoles more than r²SCAN's do, so it probably exaggerates differences between layers. The slab's free faces can set its gap. The melt's height is fixed by an assumed volume for each oxide, which the added thickness mostly repeats.", "note": "This is one small glass. Its step scatters from glass to glass by 0.6 to 1.2 V, depending on the layer, so only the mean of many is a prediction. A state's shares are as the DFT code divides it among the atoms, and another division would give other shares.", "zero_of_the_shifts": "The blank only adds HfO₂ to HfO₂, which should shift nothing, yet its vacuum step lies 0.26 ± 0.05 V from that of the stack with no layer, for an unknown cause. So the zero of these shifts is unsure by about that much, and those from the blank were mostly more negative than the measured ones.", "threshold_shift_of_all_cells_V": {"mean": -0.279, "standard_error": 0.066, "cells": 128, "mean_from_the_stack_with_no_layer": -0.014}, "r2SCAN": {"vacuum_step_hafnia_less_silica_eV": -1.555, "slab_gap_eV": 3.912, "highest_filled_state_shares": {"O": 0.95, "Si": 0.02, "Hf": 0.01, "Th": 0.01, "Mg": 0.01}, "lowest_empty_state_shares": {"O": 0.39, "Si": 0.0, "Hf": 0.61, "Th": 0.0, "Mg": 0.0}, "threshold_shift_V": 0.557, "largest_force_left_eV_per_angstrom": 0.1, "dopants": {"Mg": {"effective_coordination_number": 3.82, "oxygen_bond_angstrom": 2.017, "share_of_its_oxygens_on_Si": 0.43, "share_of_its_oxygens_on_Hf": 0.71}, "Th": {"effective_coordination_number": 5.0, "oxygen_bond_angstrom": 2.299, "share_of_its_oxygens_on_Si": 0.56, "share_of_its_oxygens_on_Hf": 0.5}}, "Si_O_Si_bridges": 40, "oxygens_on_one_Si": 16, "O_O_bonds": 0}, "structure_from_the_learned_potentials": {"cell_angstrom": [10.5, 10.5, 29.0], "elements": "O O Si Si Si Si O Si O O O Si O O O O O O O O Si Si Si Si O O O O O O O Si O O O O O O Si O Si O O O Si Si Si Si O O Si Si Si O O O Si O O O O O O Si Si Si O O O O O O Hf O O O Hf O Hf O O Hf Hf O Hf O O O O Hf O Hf Hf O O O O O O O O O O O O O O O O Hf O O Hf Hf O Hf O O O O Hf Hf Hf O Hf Hf Hf Hf O O O O O O Hf O O O O Hf Hf O O Hf O Th Mg O O Th O Mg O O O O Mg O O Mg O Th Th O", "tags": "01000011111001110101001001000010001001101101101111101111101100010011000011211122222122212221112211222121211111121222211212121221121122211211212111111111111111111111", "positions_angstrom": [[1.488, 1.186, 7.014], [4.064, 1.408, 10.12], [5.208, 3.607, 6.358], [2.001, 6.512, 8.579], [0.108, 1.765, 7.708], [2.524, 10.424, 6.788], [7.906, 5.358, 11.35], [8.578, 1.298, 11.886], [0.261, 8.11, 15.232], [3.176, 2.732, 14.394], [8.064, 1.24, 13.383], [10.142, 4.735, 8.008], [2.964, 9.984, 8.307], [10.169, 9.714, 9.919], [4.518, 9.009, 9.963], [9.436, 10.136, 15.838], [0.076, 7.246, 5.214], [8.816, 8.887, 13.533], [6.92, 10.474, 6.226], [4.62, 8.075, 14.511], [5.449, 0.636, 6.56], [6.545, 5.991, 6.499], [9.542, 5.106, 13.895], [3.738, 6.014, 6.223], [5.057, 3.62, 7.974], [4.9, 5.903, 10.155], [7.717, 6.801, 5.743], [5.443, 2.107, 5.881], [2.614, 6.814, 5.39], [1.752, 9.341, 5.856], [2.51, 7.163, 9.946], [5.653, 4.68, 9.037], [9.348, 0.839, 7.199], [1.266, 7.563, 7.582], [8.308, 8.178, 11.011], [9.539, 5.99, 7.187], [3.376, 6.123, 7.808], [2.45, 6.506, 14.136], [8.142, 4.096, 10.425], [9.103, 8.836, 6.329], [3.311, 7.775, 13.567], [0.284, 1.676, 9.313], [10.342, 3.314, 7.228], [5.723, 2.789, 13.523], [3.072, 1.533, 11.417], [9.23, 7.217, 6.143], [4.44, 1.857, 13.887], [9.223, 8.693, 15.114], [6.952, 7.046, 13.177], [9.095, 4.356, 9.178], [0.425, 0.546, 10.495], [4.172, 0.146, 9.185], [4.048, 7.482, 10.441], [6.546, 3.776, 10.008], [9.514, 6.498, 13.005], [0.123, 4.093, 13.36], [8.382, 7.601, 12.58], [7.96, 9.428, 8.423], [1.952, 0.398, 10.98], [7.899, 0.269, 10.791], [6.523, 4.466, 5.932], [3.907, 4.44, 5.795], [3.986, 0.092, 6.04], [8.53, 9.472, 10.013], [1.427, 7.761, 5.966], [8.323, 10.082, 6.997], [2.636, 3.024, 11.664], [10.176, 0.988, 11.855], [5.176, 6.732, 6.032], [1.083, 5.178, 8.619], [6.45, 5.825, 8.15], [5.37, 0.556, 8.18], [5.734, 4.303, 18.328], [3.768, 2.932, 17.852], [7.493, 4.33, 21.964], [5.78, 0.414, 20.118], [6.063, 9.728, 18.392], [9.189, 2.838, 16.286], [7.494, 8.111, 23.342], [0.498, 6.864, 21.761], [3.993, 4.336, 21.973], [5.744, 5.447, 22.247], [3.992, 8.114, 23.348], [0.177, 8.784, 18.605], [5.744, 0.203, 22.255], [0.493, 4.335, 21.973], [9.243, 1.565, 23.735], [2.547, 8.294, 16.701], [2.242, 1.57, 23.742], [3.993, 2.866, 23.366], [5.744, 1.567, 23.733], [1.971, 9.764, 18.163], [7.382, 7.027, 19.588], [0.289, 3.577, 18.705], [2.244, 9.262, 23.779], [2.243, 4.015, 23.786], [7.998, 4.507, 14.134], [5.558, 8.844, 16.682], [9.24, 4.011, 23.784], [0.496, 9.589, 21.963], [3.986, 1.617, 21.78], [5.534, 8.15, 19.569], [2.242, 6.82, 23.726], [3.949, 0.928, 12.649], [7.492, 1.612, 21.778], [9.261, 6.195, 19.892], [7.336, 0.794, 17.905], [7.86, 8.767, 18.739], [2.3, 0.383, 16.162], [1.39, 6.497, 15.87], [4.038, 0.02, 18.132], [3.981, 6.865, 21.762], [7.408, 1.82, 19.672], [0.495, 8.112, 23.347], [5.745, 9.258, 23.774], [2.243, 0.208, 22.26], [7.493, 9.585, 21.956], [2.2, 0.392, 20.057], [9.226, 0.878, 20.061], [3.992, 9.59, 21.963], [3.924, 9.631, 15.707], [0.493, 2.865, 23.367], [3.939, 1.64, 19.539], [9.244, 6.815, 23.715], [0.597, 1.829, 19.681], [9.243, 5.446, 22.247], [2.243, 5.452, 22.251], [3.993, 6.902, 19.692], [1.965, 4.427, 16.401], [5.746, 4.012, 23.785], [2.214, 5.695, 20.115], [5.776, 5.645, 20.14], [5.742, 6.818, 23.713], [0.495, 1.617, 21.78], [7.493, 2.863, 23.363], [2.492, 8.205, 19.507], [7.831, 3.603, 18.963], [9.242, 9.256, 23.773], [0.842, 6.115, 17.904], [0.625, 7.157, 19.604], [9.245, 0.202, 22.256], [5.135, 5.416, 14.384], [7.492, 6.859, 21.759], [2.244, 4.393, 18.409], [7.053, 5.99, 17.885], [7.43, 2.166, 15.267], [1.962, 3.811, 13.267], [6.444, 3.77, 16.572], [0.559, 0.752, 18.054], [9.204, 4.623, 17.441], [4.961, 0.848, 15.092], [2.722, 2.433, 16.208], [5.56, 2.863, 19.73], [2.581, 9.195, 13.968], [8.447, 2.796, 11.289], [4.054, 5.59, 18.145], [1.024, 9.928, 15.016], [10.088, 5.575, 15.432], [8.191, 7.708, 15.837], [9.273, 10.128, 17.943], [3.91, 7.438, 12.074], [6.084, 4.929, 12.578], [6.246, 6.79, 15.583], [2.372, 2.917, 19.905]]}, "structure_after_r2SCAN": {"cell_angstrom": [10.5, 10.5, 29.0], "elements": "O O Si Si Si Si O Si O O O Si O O O O O O O O Si Si Si Si O O O O O O O Si O O O O O O Si O Si O O O Si Si Si Si O O Si Si Si O O O Si O O O O O O Si Si Si O O O O O O Hf O O O Hf O Hf O O Hf Hf O Hf O O O O Hf O Hf Hf O O O O O O O O O O O O O O O O Hf O O Hf Hf O Hf O O O O Hf Hf Hf O Hf Hf Hf Hf O O O O O O Hf O O O O Hf Hf O O Hf O Th Mg O O Th O Mg O O O O Mg O O Mg O Th Th O", "tags": "01000011111001110101001001000010001001101101101111101111101100010011000011211122222122212221112211222121211111121222211212121221121122211211212111111111111111111111", "positions_angstrom": [[1.488, 1.186, 7.014], [4.021, 1.444, 10.064], [5.208, 3.607, 6.358], [2.001, 6.512, 8.579], [0.108, 1.765, 7.708], [2.524, 10.424, 6.788], [7.92, 5.428, 11.355], [8.555, 1.398, 11.878], [0.202, 8.545, 15.068], [3.071, 3.172, 14.167], [7.939, 1.486, 13.334], [10.142, 4.735, 8.008], [2.964, 9.984, 8.307], [10.145, 9.766, 9.929], [4.547, 9.062, 9.917], [9.306, 10.544, 15.672], [0.076, 7.246, 5.214], [8.744, 9.209, 13.408], [6.92, 10.474, 6.226], [4.562, 8.521, 14.325], [5.449, 0.636, 6.56], [6.545, 5.991, 6.499], [9.465, 5.41, 13.777], [3.738, 6.014, 6.223], [5.057, 3.62, 7.974], [4.882, 5.98, 10.124], [7.717, 6.801, 5.743], [5.443, 2.107, 5.881], [2.614, 6.814, 5.39], [1.752, 9.341, 5.856], [2.506, 7.202, 9.93], [5.653, 4.68, 9.037], [9.348, 0.839, 7.199], [1.266, 7.563, 7.582], [8.225, 8.282, 10.934], [9.539, 5.99, 7.187], [3.376, 6.123, 7.808], [2.38, 6.912, 14.008], [8.14, 4.165, 10.433], [9.103, 8.836, 6.329], [3.261, 8.132, 13.412], [0.266, 1.701, 9.319], [10.342, 3.314, 7.228], [5.646, 3.172, 13.372], [2.987, 1.637, 11.309], [9.23, 7.217, 6.143], [4.358, 2.273, 13.763], [9.15, 9.075, 15.002], [6.902, 7.367, 13.104], [9.05, 4.424, 9.149], [0.393, 0.589, 10.516], [4.172, 0.146, 9.185], [4.046, 7.55, 10.376], [6.526, 3.832, 10.056], [9.474, 6.796, 12.893], [-0.034, 4.334, 13.203], [8.338, 7.886, 12.522], [7.96, 9.428, 8.423], [1.926, 0.417, 10.978], [7.892, 0.368, 10.767], [6.523, 4.466, 5.932], [3.907, 4.44, 5.795], [3.986, 0.092, 6.04], [8.507, 9.569, 9.983], [1.427, 7.761, 5.966], [8.323, 10.082, 6.997], [2.403, 3.097, 11.391], [10.153, 1.002, 11.907], [5.176, 6.732, 6.032], [1.083, 5.178, 8.619], [6.45, 5.825, 8.15], [5.37, 0.556, 8.18], [5.605, 4.832, 18.174], [3.677, 3.445, 17.668], [7.358, 4.93, 21.763], [5.659, 0.966, 19.915], [5.923, 10.277, 18.179], [9.069, 3.283, 16.223], [7.358, 8.711, 23.142], [0.363, 7.465, 21.56], [3.858, 4.936, 21.772], [5.608, 6.047, 22.046], [3.856, 8.714, 23.148], [0.055, 9.306, 18.368], [5.608, 0.803, 22.054], [0.358, 4.935, 21.772], [9.108, 2.166, 23.535], [2.503, 8.773, 16.529], [2.107, 2.17, 23.542], [3.858, 3.466, 23.166], [5.608, 2.168, 23.532], [1.853, 10.293, 17.941], [7.248, 7.604, 19.401], [0.153, 4.13, 18.558], [2.108, 9.863, 23.579], [2.108, 4.615, 23.585], [7.927, 4.868, 14.096], [5.47, 9.35, 16.48], [9.104, 4.611, 23.584], [0.361, 10.189, 21.762], [3.85, 2.217, 21.579], [5.394, 8.71, 19.357], [2.106, 7.42, 23.526], [3.897, 1.241, 12.6], [7.356, 2.213, 21.577], [9.127, 6.776, 19.694], [7.189, 1.351, 17.676], [7.729, 9.338, 18.559], [2.162, 0.828, 15.897], [1.321, 6.93, 15.701], [3.903, 0.549, 17.938], [3.846, 7.465, 21.562], [7.28, 2.361, 19.468], [0.36, 8.713, 23.147], [5.61, 9.858, 23.574], [2.108, 0.808, 22.06], [7.358, 10.185, 21.756], [2.067, 0.943, 19.859], [9.097, 1.414, 19.86], [3.856, 10.19, 21.762], [3.804, 10.07, 15.49], [0.358, 3.466, 23.167], [3.815, 2.173, 19.335], [9.109, 7.416, 23.514], [0.466, 2.365, 19.47], [9.108, 6.046, 22.046], [2.108, 6.053, 22.051], [3.858, 7.46, 19.488], [1.884, 4.886, 16.249], [5.611, 4.612, 23.585], [2.092, 6.254, 19.924], [5.632, 6.215, 19.954], [5.606, 7.418, 23.513], [0.36, 2.218, 21.58], [7.358, 3.464, 23.163], [2.354, 8.756, 19.306], [7.7, 4.162, 18.846], [9.107, 9.856, 23.572], [0.722, 6.624, 17.717], [0.5, 7.7, 19.391], [9.109, 0.802, 22.055], [5.051, 5.824, 14.313], [7.356, 7.459, 21.558], [2.123, 4.909, 18.24], [6.92, 6.533, 17.729], [7.329, 2.591, 15.176], [1.758, 3.972, 12.941], [6.398, 4.29, 16.461], [0.463, 1.3, 17.836], [9.055, 5.129, 17.267], [4.852, 1.354, 15.034], [2.613, 2.936, 16.012], [5.432, 3.403, 19.567], [2.503, 9.562, 13.726], [8.569, 2.848, 11.184], [3.93, 6.13, 17.957], [0.918, 10.37, 14.696], [10.068, 5.941, 15.255], [8.18, 8.04, 15.742], [9.163, 10.65, 17.737], [3.934, 7.594, 12.002], [5.996, 5.311, 12.502], [6.137, 7.254, 15.47], [2.252, 3.453, 19.708]]}, "run_times": ["melt and quench of 2 cells with the learned potential PET-MAD, 64 runs (164 atoms): 2,047 to 6,307 s each on 4 vCPUs (AMD EPYC, Intel Xeon).", "r²SCAN relaxation, 128 runs (164 atoms): 174 to 1,179 s each on 16 vCPUs (AMD EPYC, Intel Xeon).", "HSE06 single point, 4 runs (164 atoms): 700 to 747 s each on 16 vCPUs (AMD EPYC)."]}